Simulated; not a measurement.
{"formula": "KCuTcCl6", "space_group": "P-31c", "property": "relaxed structure and formation energy", "method": {"name": "r²SCAN+rVV10", "program": "dft"}, "notes": ["A learned potential took the relaxation's first steps, and DFT finished it. No distortion of lower symmetry was looked for, except any that an order of spins or orbitals brings, so the crystal may be unstable against one.", "The hull is built from a list of measured and predicted phases of these elements, in the same method. Most of those were relaxed by a learned potential and then loosely by DFT, which in a few left the potential's cell as it was.", "In our tests the cohesive energies of 22 transition metals missed by 0.4 eV per atom on average, and a compound carries its elements' errors in proportion.", "The density takes Tc's mass number as 98.", "The formation energy is relative to bcc K, fcc Cu, hcp Tc and Cl₂ molecules.", "Our list of phases has no other structure of this formula, so none was compared.", "r²SCAN binds monovalent Cu in halides too weakly against divalent Cu and the metal, by 0.3 to 0.5 eV for each Cu atom in our tests against measurement. So it makes the real CuCl, CuBr and CuI unstable, and halides with less Cu too stable.", "Technetium has no stable isotope, so this crystal is radioactive.", "Its gap is called direct or indirect in the zone of the magnetic cell, which is twice as large as the crystal's primitive cell and folds its bands.", "Without a U, the gap in r²SCAN+rVV10 of a compound with moments on an open d shell can be several times too narrow.", "r²SCAN+rVV10 can choose the wrong magnetic order, or give one to a crystal that really has none."], "caution": "Some of these results are doubtful; see the notes after them.", "structure": {"cell": {"a": 6.317, "c": 13.496}, "sites": [["K", "2b", 0, 0, 0], ["Cu", "2c", "1/3", "2/3", 0.25], ["Tc", "2d", "2/3", "1/3", 0.25], ["Cl", "12i", 0.0143, 0.3724, 0.6497]], "relaxed_in": "r²SCAN+rVV10", "before_relaxation": {"source": "a calculated one from the Alexandria database", "space_group": "P-31c", "cell": {"a": 6.449, "c": 13.872}, "sites": [["K", "2b", 0, 0, 0], ["Cu", "2c", "1/3", "2/3", 0.25], ["Tc", "2d", "2/3", "1/3", 0.25], ["Cl", "12i", 0.0161, 0.3779, 0.652]]}}, "values": {"formation_energy_eV_per_atom": -1.241, "energy_above_hull_meV_per_atom": 60, "cohesive_energy_eV_per_atom": 3.42, "band_gap_eV": 0.34, "gap_is_direct": true, "least_direct_gap_eV": 0.34, "density_g_per_cm3": 2.94, "volume_Å3_per_atom": 25.91, "magnetic_order": "antiferromagnetic", "kind_of_order_is_decided_in_this_method": true, "net_moment_μB_per_formula_unit": 0.0, "dimensions_of_bonding": 3, "is_polar": false, "nearest_neighbours_Å": {"Tc–Cl": 2.37, "Cu–Cl": 2.48, "K–Cl": 3.07}, "neighbours": {"K": "6 Cl at 3.07 Å [KCl₆ octahedron, angles 81 to 99°]", "Cu": "6 Cl at 2.48 Å [CuCl₆ octahedron, angles 80 to 94°]", "Tc": "6 Cl at 2.37 Å [TcCl₆ octahedron, angles 85 to 94°]", "Cl": "1 Tc at 2.37 Å, 1 Cu at 2.48 Å (Tc–Cl–Cu 97°) and 1 K at 3.07 Å"}, "shortest_distances_of_other_pairs_Å": {"Cu–Tc": 3.65}, "lowest_mixture_of_other_formulas": [{"formula": "Cu2TcCl6", "space_group": "R-3", "share_of_atoms": 0.5, "formation_energy_eV_per_atom": -0.891, "structure_is_from": "our own calculations"}, {"formula": "K2TcCl6", "space_group": "Fm-3m", "share_of_atoms": 0.5, "formation_energy_eV_per_atom": -1.712, "structure_is_from": "the Materials Project"}], "energy_above_that_mixture_meV_per_atom": 60}, "notes_on_the_results": {"notes": ["Through its 6 Cl, Cu shares edges with 3 Tc. Through its 6 Cl, Tc shares edges with 3 Cu. That count leaves out K.", "In its magnetic order, a distortion strains the crystal by up to 1.3% and shifts atoms by up to 0.08 Å, which is averaged out in the structure that is given."], "on_the_method": {"known_error": "On compounds with a large volume per atom in our tests, it missed measured formation enthalpies by 0.06 eV per atom and volumes by 1.7% on average. Its competing phases and elements may have used any of our builds. Put on one zero, their energies agreed within 0.13 meV per atom in nine of ten, but about one magnetic run in fifty ended in another state."}}, "run_times": {"relaxation_and_ground_state": ["The learned potential PET-MAD, first guess at the structure, which DFT may not use (18 atoms): 9 s on 4 vCPUs (AMD EPYC).", "r²SCAN+rVV10 single point, 4 runs (18 atoms, 32 k-points): from 14 s (light settings) to 37 s (spin-polarised) on 4 vCPUs (Intel Xeon), summing to 1.8 min.", "r²SCAN+rVV10 single point, 7 runs (spin-polarised): from 12 s (36 atoms, 16 k-points, light settings) to 46 s (36 atoms, 54 k-points) on 16 vCPUs (Intel Xeon), summing to 3.0 min.", "r²SCAN+rVV10 relaxation, 2 runs (spin-polarised): 26 s (18 atoms, 48 k-points, 5 steps) and 2.4 min (36 atoms, 24 k-points, 8 steps) on 16 vCPUs (Intel Xeon).", "r²SCAN+rVV10 single point with band energies, 2 runs (36 atoms, 54 k-points, spin-polarised): 2.2 min (bands at 11 k-points) and 2.3 min (bands at 62 k-points) on 16 vCPUs (Intel Xeon).", "Together these used 2.9 vCPU-hours."]}}